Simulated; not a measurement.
{"formula": "Rb2Am3O6", "space_group": "C2/m", "property": "Bader charges", "method": {"name": "r²SCAN, with Bader's analysis of the density", "program": "our DFT code", "known_error": "In our tests on over 100 crystals, our DFT code's and VASP's mean charges of an element differed by 0.01 e in the median, and by about 0.3 e at most, in perchlorates, where our DFT code's match a calculation with all the electrons."}, "notes": ["A Bader charge is not an oxidation state: in a salt it's usually smaller, and in an alloy it also counts how the atoms share the space.", "Our own script averages the atoms' charges, and gives any maximum of the density on a bond between two like atoms of a non-metal or metalloid to those atoms.", "Electrons between the atoms, as in an electride, count as an atom's unless the density has a maximum there.", "The values leave out spin–orbit coupling.", "The remaining notes are on the crystal's structure and ground state.", "Nearly all the compounds of Am from which the hull is built are copies of like elements' compounds, so a missing competing phase is likelier than usual.", "A partly filled 5f shell has several states in r²SCAN, and a calculation can end in one that is up to 0.1 eV per atom above the lowest, with another gap and another ranking of the magnetic orders. In our tests against measurement, r²SCAN bound trivalent americium too weakly, by about 0.8 eV for each Am atom, and tetravalent by 0.4. So it can make americium divalent where it really isn't.", "r²SCAN can give a metal moments that are too large, or that the real one lacks, and can choose the wrong order."], "caution": "The crystal's structure or ground state is in some doubt; see the notes after the results.", "values": {"mean_charges_e": {"Rb": 0.83, "Am": 2.07, "O": -1.31}, "mean_basin_volumes_Å3": {"Rb": 26.5, "Am": 18.1, "O": 16.8}}, "structure": {"cell": {"a": 6.184, "b": 10.718, "c": 6.869, "beta": 107.34}, "sites": [["Rb", "4g", 0, 0.1671, 0], ["Am", "2c", 0, 0, 0.5], ["Am", "4h", 0, 0.3346, 0.5], ["O", "4i", 0.2709, 0, 0.3363], ["O", "8j", 0.2173, 0.1702, 0.664]], "relaxed_in": "r²SCAN", "starting_structure": "a guess, made by putting other elements into another crystal's structure, with its cell estimated from like compounds, by learned potentials and a fit to DFT's volumes"}, "ground_state": {"method": "r²SCAN", "program": "our DFT code", "energy_above_hull_meV_per_atom": 1, "magnetic_order": "ferromagnetic", "kind_of_order_is_decided_in_this_method": false}, "notes_on_the_results": {"notes": ["The basins leave out 4% of the cell, where the density is under 0.001 electrons per bohr³.", "The remaining notes are on the crystal's structure and ground state.", "The ground state's moments on americium are the spins alone, without the orbital moments that spin–orbit coupling brings. The real moments on americium, and their order, may be quite different, or they may vanish.", "The magnetic order is undecided, since the lowest states are too close to rank with confidence.", "r²SCAN puts the filled 5f levels of americium too high and the empty ones too low, which can close a gap, and then makes its magnetic order unreliable. Such salts are usually insulators, so the real crystal may well have a gap.", "Spin–orbit coupling takes the ground state's density of states at the Fermi level from 0.34 to 0.26 per eV per atom."]}, "run_times": {"this_property": ["Our DFT code, r²SCAN single point with Bader charges (11 atoms, 8×8×8 k-mesh, spin-polarised): 1.9 min on 16 vCPUs (Intel Xeon)."]}}